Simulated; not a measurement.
{"formula": "BaYAgTe3", "space_group": "Cmcm", "property": "lattice thermal conductivity", "of": {"temperature_K": 600}, "method": {"name": "the phonons' Boltzmann equation with three-phonon, four-phonon and isotope scattering, and wave-like tunnelling between branches, on forces from r²SCAN+rVV10", "program": "The DFT code, phono3py 4.13 and FourPhonon 1.3, with our own scripts for the force constants", "known_error": "In our tests near 300 K, some in PBEsol, crystals that were too anharmonic for this method or had imaginary modes came out at 0.3 to 4 times the measured value."}, "notes": ["An element's sites are numbered in the order in which the structure lists them.", "Wavevectors q are in the reciprocal axes of the conventional cell. After ≡ comes the shortest equivalent one.", "The values leave out spin–orbit coupling.", "The remaining notes are on the crystal's structure and ground state.", "r²SCAN+rVV10 puts Cu's and Ag's filled d levels too high, so such a compound's gap is typically 0.6 to 1.1 eV too narrow, and can close.", "With spin–orbit coupling a gap in r²SCAN+rVV10 is usually too narrow, so it needn't be nearer the real one than the gap without."], "caution": "Some of these results are doubtful; see the notes after them.", "structure": {"cell": {"a": 4.505, "b": 14.955, "c": 11.417}, "sites": [["Ag", "4c", 0, 0.4683, 0.25], ["Ba", "4c", 0, 0.7551, 0.25], ["Y", "4a", 0, 0, 0], ["Te", "4c", 0, 0.0797, 0.25], ["Te", "8f", 0, 0.3608, 0.0509]], "relaxed_in": "r²SCAN+rVV10", "starting_structure": "a measured one from the Crystallography Open Database"}, "values": {"conductivity_W_per_m_K": null}, "ground_state": {"method": "r²SCAN+rVV10", "program": "dft", "energy_above_hull_meV_per_atom": 0, "magnetic_order": "none"}, "notes_on_the_results": {"notes": ["The conductivity isn't settled, since in displacements as large as thermal motion's at 600 K the cubic forces are 31.6% of the harmonic ones, and we trust force constants of the lattice at rest only up to 30%. Its phonons' widths are on average 5.7% of their frequencies. The fitted force constants give no imaginary phonon.", "The solution itself came to 0.73 W/(m K), as a mean over directions. That and the figures below may be far off, and count as no values. In our tests, crystals that were too anharmonic mostly came out at 0.4 to 0.9 times their measured conductivities, but CuI at 4 times. The force constants were fitted to the forces in 118 randomly displaced supercells, with Born charges found by perturbation theory with r²SCAN.", "By direction, the solution came to 1.01 W/(m K) along a, 0.52 along b and 0.67 along c.", "The heat capacity is 1.29 MJ/(m³ K). In displacements as large as classical thermal motion's, the cubic forces are 32% of the harmonic ones. The strongest bonds set that figure, which says little of a loosely held atom. Over all the modes, most of which carry little heat, the phonons' widths are on average 5.7% of their frequencies, and would be 3.7% without four-phonon scattering. Four-phonon collisions make 20% of the scattering of those that carry the heat.", "Half of the heat is carried by phonons below 29 cm⁻¹, and nine tenths below 91, in a spectrum that reaches 179. Half is carried by free paths of over 10 nm, in modes that hold 1.2% of the heat capacity. Half is carried by phonons that are faster than 1.7 km/s, and half by those that live longer than 6.1 ps. These medians follow whichever modes still carry the heat, so more scattering can raise them.", "By frequency, in steps of 20 cm⁻¹ from zero, the shares of the heat are 28, 37, 10, 10, 7 and 2%, with 4% above 120. By branch, counted from the lowest at each wavevector, the first 6 carry 20, 22, 23, 3, 3 and 1%, and the other 30 together 27%.", "These are the 8 modes with the largest shares of the heat on this mesh of 750 wavevectors, each with its number of equivalent wavevectors, its frequency, speed and lifetime, and their joint share: branch 3 at q = (0, 1/5, 0), ×2, 14 cm⁻¹, 3.0 km/s, 67 ps, 4.5%; branch 3 at q = (1/15, 0, 0), ×2, 17 cm⁻¹, 3.5 km/s, 36 ps, 3.7%; branch 2 at q = (1/15, 1/5, 0), ×4, 11 cm⁻¹, 1.7 km/s, 80 ps, 3.3%; branch 3 at q = (1/15, 1/5, 0), ×4, 24 cm⁻¹, 3.4 km/s, 12 ps, 2.0%; branch 3 at q = (1/15, 0, 1/5), ×4, 25 cm⁻¹, 3.1 km/s, 11 ps, 1.7%; branch 3 at q = (1/15, 1/5, 1/5), ×8, 28 cm⁻¹, 3.0 km/s, 6.2 ps, 1.6%; branch 3 at q = (0, 0, 1/5), ×2, 20 cm⁻¹, 3.1 km/s, 13 ps, 1.3%; branch 1 at q = (1/15, 1/5, 1/5), ×8, 14 cm⁻¹, 1.6 km/s, 18 ps, 1.3%. The modes nearest Γ also stand for the longer waves that the mesh misses, so their shares, and those of the lowest frequencies, depend on the mesh. The four-phonon rates are sampled at random, so the lifetime and share of a mode that is scattered mostly that way can be far off.", "It would be 22% higher without four-phonon scattering, the same with one isotope of each element, and the same by relaxation times, which treat every collision as resisting the flow. Tunnelling between modes gives 21% of it, or 0.15 W/(m K), which is left out of the shares of the heat above. Our own correction for the longest sound waves, which phono3py's mesh samples poorly, gives 9% of the conductivity. In grains of 100 nm, whose walls scatter every phonon, it is 0.63 W/(m K), or 86% as much. Of the heat in those grains, tunnelling aside, half is carried below 35 cm⁻¹ and nine tenths below 93, and the lowest three branches carry 59%. With the bulk crystal's tunnelling, the conductivity within such a grain is 0.86 W/(m K) along a, 0.40 along b and 0.62 along c. Tunnelling isn't calculated again for the mean values without four-phonon scattering, with one isotope of each element and in grains, but is held at 0.15 W/(m K).", "By the fitted force constants, the lowest optical mode at Γ is 37 cm⁻¹, with 51% of its kinetic energy on Te (41% on Te2 and 10% on Te1), 26% on Ba and 18% on Y; and the lowest mode of the waves that double the cell, at the zone-boundary point q = (1, 0, 0) ≡ (0, 1, 0), is 19 cm⁻¹, moving the atoms mostly along c, with 55% of its kinetic energy on Te (33% on Te2 and 22% on Te1), 20% on Y and 19% on Ba. Under 40 cm⁻¹ the fit can be off by tens of cm⁻¹, and can hide a weak instability.", "At 600 K its phonons are strongly damped. Heat then also shifts their frequencies, which is left out, and can change the value by a third or more.", "A separate calculation of its harmonic spectrum, by frozen waves, found no imaginary mode at its own wavevectors."]}, "run_times": {"this_property": ["Drawing of randomly displaced supercells: 2 s on 4 vCPUs (AMD EPYC).", "r²SCAN+rVV10 single point, 122 runs: from 12 s (36 atoms, 2×2×2 k-mesh) to 48 s (60 atoms, 12 k-points) on 16 vCPUs (AMD EPYC), summing to 47 min.", "r²SCAN DFPT permittivity and Born charges with their ground state (12 atoms, 81 k-points, further k-points of its own for the field's response): 52 s on 16 vCPUs (AMD EPYC).", "phono3py and FourPhonon, phonon Boltzmann transport with three-phonon scattering and randomly sampled four-phonon processes, after a fit of force constants to given forces (12 atoms, 750 three-phonon q-points): 3.6 min on 16 vCPUs (AMD EPYC).", "Together these used 14 vCPU-hours."]}}